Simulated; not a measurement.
{"formula": "Sc2(TeO3)3", "space_group": "P6_3/m", "property": "lattice thermal conductivity", "of": {"temperature_K": 300}, "method": {"name": "the phonons' Boltzmann equation with three-phonon, four-phonon and isotope scattering, and wave-like tunnelling between branches, on forces from r²SCAN", "program": "The DFT code, phono3py 4.13 and FourPhonon 1.3, with our own scripts for the force constants", "known_error": "In our test of r²SCAN near 300 K on 44 crystals that are bonded in three dimensions, it lay typically 13% above single crystals' measured values and 50% above polycrystals', and one in ten was off by a factor of 2."}, "notes": ["The crystal is taken as perfectly ordered, and any mixing of its elements on one kind of site, as in a solid solution, would usually lower the conductivity, and greatly if their masses differ widely.", "The conductivity is a mean over directions, for the perfect lattice as it is at 0 K, whether or not that survives to this temperature.", "The force constants were fitted to the forces in 50 randomly displaced supercells, with Born charges found by perturbation theory with r²SCAN.", "The strongest bonds set the cubic forces' share, which says little of a loosely held atom.", "The carriers' medians are weighted by the heat that each mode carries, and that of the free path needn't be the product of the other two. These medians follow whichever modes still carry the heat, so more scattering can raise them.", "The carriers' speed along a direction is only its part that way, and the figures that name no direction are of the mean.", "Branches are counted from the lowest at each wavevector.", "The phonons' mesh has 175 wavevectors, and a listed mode's share of the heat is that of all its equivalent wavevectors together. The modes nearest Γ also stand for the longer waves that the mesh misses, so their shares, and those of the lowest frequencies, depend on the mesh. The four-phonon rates are sampled at random, so the lifetime and share of a mode that is scattered mostly that way can be far off.", "Tunnelling between branches is in the conductivity, and is left out of the shares of the heat and of the medians.", "An element's sites are numbered in the order in which the structure lists them.", "Wavevectors q are in the reciprocal axes of the conventional cell.", "The values leave out spin–orbit coupling.", "The remaining notes are on the crystal's structure and ground state.", "The gap in r²SCAN is typically 20 to 30% too narrow, by our tests."], "caution": "The crystal's structure or ground state is in some doubt; see the notes after the results.", "structure": {"cell": {"a": 8.428, "c": 7.689}, "sites": [["Sc", "4f", "1/3", "2/3", 0.0476], ["Te", "6h", 0.2913, 0.0242, 0.25], ["O", "6h", 0.1278, 0.5225, 0.25], ["O", "12i", 0.1791, 0.76, 0.5671]], "relaxed_in": "r²SCAN", "starting_structure": "a guess, made by putting other elements into another crystal's structure, and relaxing or resizing it with learned potentials"}, "values": {"conductivity_W_per_m_K": 1.7, "conductivity_by_axis_W_per_m_K": {"a": 1.1, "b": 1.1, "c": 3.0}, "isotopically_pure_conductivity_W_per_m_K": 1.8, "conductivity_in_100_nm_grains_W_per_m_K": 1.4, "conductivity_by_axis_within_one_100_nm_grain_W_per_m_K": {"a": 0.88, "b": 0.88, "c": 2.4}, "frequency_below_which_heat_is_carried_in_100_nm_grains_cm-1": {"50%": 36, "90%": 164}, "percent_of_heat_by_the_lowest_three_branches_in_100_nm_grains": 64, "lattice_thermal_diffusivity_mm2_per_s": 0.92, "isochoric_heat_capacity_MJ_per_m3_K": 1.89, "heat_carriers": {"median_free_path_nm": 21, "median_speed_km_per_s": 1.8, "median_lifetime_ps": 8.8, "percent_of_heat_capacity_that_carries_half_the_heat": 0.9}, "heat_carriers_along_the_best_direction": {"median_speed_km_per_s": 1.6, "median_lifetime_ps": 6.9, "percent_of_heat_capacity_that_carries_half_the_heat": 1.0}, "heat_carriers_along_the_worst_direction": {"median_speed_km_per_s": 1.1, "median_lifetime_ps": 17, "percent_of_heat_capacity_that_carries_half_the_heat": 0.3}, "frequency_below_which_heat_is_carried_cm-1": {"50%": 31, "90%": 136}, "percent_of_heat_by_frequency_cm-1": {"0 to 25": 32, "25 to 50": 38, "50 to 75": 11, "75 to 100": 4, "100 to 125": 3, "125 to 150": 3, "150 to 175": 1, "175 to 200": 1, "200 to 225": 1, "225 to 250": 1, "over 250": 5}, "percent_of_heat_by_branch": {"1": 18, "2": 30, "3": 23, "4": 6, "5": 2, "6": 1, "7 to 84": 20}, "modes_that_carry_the_most_heat": [{"branch": 2, "at": "q = (1/5, 0, 1/7)", "equivalent_wavevectors": 12, "frequency_cm-1": 25, "speed_km_per_s": 2.1, "lifetime_ps": 30, "percent_of_heat": 9.1}, {"branch": 3, "at": "q = (1/5, 0, 0)", "equivalent_wavevectors": 6, "frequency_cm-1": 26, "speed_km_per_s": 2.5, "lifetime_ps": 24, "percent_of_heat": 6.2}, {"branch": 3, "at": "q = (1/5, 0, 1/7)", "equivalent_wavevectors": 12, "frequency_cm-1": 31, "speed_km_per_s": 3.1, "lifetime_ps": 8.8, "percent_of_heat": 5.8}, {"branch": 2, "at": "q = (1/5, 0, 0)", "equivalent_wavevectors": 6, "frequency_cm-1": 15, "speed_km_per_s": 1.5, "lifetime_ps": 52, "percent_of_heat": 5.4}, {"branch": 3, "at": "q = (0, 0, 1/7)", "equivalent_wavevectors": 2, "frequency_cm-1": 25, "speed_km_per_s": 4.0, "lifetime_ps": 35, "percent_of_heat": 5.2}, {"branch": 2, "at": "q = (1/5, 1/5, 1/7)", "equivalent_wavevectors": 12, "frequency_cm-1": 33, "speed_km_per_s": 2.7, "lifetime_ps": 10, "percent_of_heat": 4.2}, {"branch": 1, "at": "q = (1/5, 0, 1/7)", "equivalent_wavevectors": 12, "frequency_cm-1": 18, "speed_km_per_s": 1.6, "lifetime_ps": 23, "percent_of_heat": 4.1}, {"branch": 2, "at": "q = (1/5, 0, 2/7)", "equivalent_wavevectors": 12, "frequency_cm-1": 31, "speed_km_per_s": 2.0, "lifetime_ps": 12, "percent_of_heat": 2.5}], "heat_capacity_weighted_anharmonic_linewidth_percent_of_frequency": 3.2, "cubic_forces_at_classical_thermal_displacements_percent_of_harmonic": 16, "four_phonon_percent_of_heat_carrying_phonons_scattering": 22, "tunnelling_percent_of_conductivity": 18}, "ground_state": {"method": "r²SCAN", "program": "dft", "energy_above_hull_meV_per_atom": 14, "magnetic_order": "none"}, "notes_on_the_results": {"notes": ["The conductivity would be 28% higher without four-phonon scattering, and unchanged in the relaxation-time approximation.", "Our own correction for the longest sound waves, which phono3py's mesh samples poorly, gives 13% of the conductivity.", "The grains' walls are taken to scatter every phonon. The conductivity in grains includes 0.31 W/(m K) of tunnelling, which was calculated again with the walls' scattering added to the modes' widths. The values by axis within one grain include tunnelling.", "Tunnelling isn't calculated again for the mean values without four-phonon scattering and with one isotope of each element, but is held at 0.31 W/(m K).", "By the fitted force constants, the lowest optical mode at Γ is 62 cm⁻¹, moving the atoms mostly along c, with 54% of its kinetic energy on O (53% on O2) and 45% on Te; and the lowest mode of the waves that double the cell, at M, is 25 cm⁻¹, moving the atoms mostly along c, with 57% of its kinetic energy on Te, 30% on O (23% on O2) and 13% on Sc. Under 40 cm⁻¹ the fit can be off by tens of cm⁻¹, and can hide a weak instability. A mode can be low because its atoms are heavy, so these shares needn't show which atom is held most loosely.", "A separate calculation of its harmonic spectrum, by frozen waves, found no imaginary mode at its own wavevectors.", "The remaining notes are on the crystal's structure and ground state.", "The crystal lies 14 meV per atom above another structure of this formula, one built by analogy with a form of In₂Te₃O₉, in space group Pnma.", "Another structure of this formula, a measured one (COD 4338818) in space group P2_1/c, lies 7 meV per atom below the crystal."]}, "run_times": {"this_property": ["Drawing of randomly displaced supercells: 2 s on 4 vCPUs (AMD EPYC).", "r²SCAN single point, 54 runs: from 10 s (84 atoms, 4 k-points) to 69 s (140 atoms, 4 k-points) on 16 vCPUs, summing to 26 min.", "r²SCAN DFPT permittivity and Born charges with their ground state (28 atoms, 3×3×3 k-mesh, further k-points of its own for the field's response): 28 s on 16 vCPUs (Intel Xeon).", "phono3py and FourPhonon, phonon Boltzmann transport with three-phonon scattering and randomly sampled four-phonon processes, after a fit of force constants to given forces (28 atoms, 175 three-phonon q-points): 3.0 min on 16 vCPUs (Intel Xeon).", "Together these used 8.0 vCPU-hours."]}}